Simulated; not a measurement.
{"formula": "Ac4NiRhBr2", "space_group": "P2/m", "property": "plasma frequency and Fermi velocity", "method": {"name": "r²SCAN+rVV10", "program": "The DFT code and BoltzTraP2 26.3.1", "known_error": "In our tests on 28 metals, its plasma frequencies missed the measured ones by 13% in the median and were mostly too high, most of all in the magnets Fe and FeSn, at 1.7 and 2.6 times the measured."}, "notes": ["BoltzTraP2 interpolated the bands from 588 irreducible k-points. The sums over the Fermi surface are at 300 K, without spin–orbit coupling. The plasma frequency is Drude's, unscreened. All electrons are taken to have one mean free path λ, which isn't calculated. Correlations that make electrons heavier are left out."], "structure": {"cell": {"a": 7.436, "b": 4.291, "c": 8.53, "beta": 106.97}, "sites": [["Ac", "2m", 0.266, 0, 0.8045], ["Ac", "2n", 0.2301, 0.5, 0.1943], ["Ni", "1a", 0, 0, 0], ["Rh", "1e", 0.5, 0.5, 0], ["Br", "1f", 0, 0.5, 0.5], ["Br", "1g", 0.5, 0, 0.5]], "relaxed_in": "r²SCAN+rVV10", "starting_structure": "a calculated one from the Alexandria database"}, "values": {"plasma_frequency_eV": 2.7, "rms_fermi_velocity_1e5_m_per_s": 4.43, "resistivity_times_mean_free_path_1e-16_ohm_m2": 31.5, "lowest_plasma_frequency_eV": 0.86, "highest_plasma_frequency_eV": 3.28, "resistivity_times_mean_free_path_along_best_axis_1e-16_ohm_m2": 21.5, "resistivity_times_mean_free_path_along_worst_axis_1e-16_ohm_m2": 250}, "ground_state": {"method": "r²SCAN+rVV10", "program": "dft", "energy_above_hull_meV_per_atom": 0, "magnetic_order": "none"}, "notes_on_the_results": {"notes": ["The plasma frequency is 3.28 eV along b, 3.21 along a and 0.86 normal to the ab plane, with a root mean square of 2.70. On their own k-mesh, these sums have 0.46 states per eV and atom at the Fermi level.", "The resistivity times λ is 21.5 × 10⁻¹⁶ Ω m² along b, 22.3 along a and 250 normal to the ab plane, with a harmonic mean of 31.5."]}, "run_times": {"this_property": ["r²SCAN+rVV10 single point with band energies, 5 runs (8 atoms, 168 k-points): from 38 s (bands at 225 k-points) to 66 s (bands at 320 k-points) on 16 vCPUs (Intel Xeon), summing to 4.1 min.", "BoltzTraP2, band interpolation and Boltzmann transport, 3 runs (8 atoms, 4 bands): from 3 s (84 irreducible k-points) to 4 s (588 irreducible k-points) on 4 vCPUs (AMD EPYC), summing to 11 s.", "Together these used 66 vCPU-minutes."]}}